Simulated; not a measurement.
{"formula": "NaCe2Br6", "space_group": "P-31m", "property": "electric field gradients and quadrupole couplings", "method": {"name": "r²SCAN+U (U = 1 eV on Ce)", "program": "dft", "known_error": "In our tests on 74 crystals, none a known magnet or with a U, 83 quadrupole couplings lay typically 10% from the measured ones, but small ones can be far off, and in four salts with nearly degenerate d orbitals Fe's Mössbauer splittings were mostly 1.6 to 3 times too large."}, "notes": ["The gradients are for atoms at rest. Vzz is the tensor's principal value of largest size. A coupling is the size of eQVzz/h, for the isotope's tabulated quadrupole moment Q (Stone, IAEA, INDC(NDS)-0833, 2021).", "Spin–orbit coupling is left out, which can move the gradients at and beside Ce. In our tests it moved some heavy elements' by next to nothing, and Bi's in Bi₂Se₃ by over half.", "The remaining notes are on the crystal's structure and ground state.", "In our tests on UO₂, CeO₂ and CeF₃, the gap in r²SCAN+U was about 1 to 3 eV too narrow (against the measured gaps in Chen and Kaltsoyannis, J. Phys. Chem. C 126, 11426, 2022; Lukens et al., Chemical Science, 2023; and Itoh et al., Journal of Luminescence, 2009).", "r²SCAN+U can choose the wrong magnetic order, or give one to a crystal that really has none."], "caution": "Some of these results are doubtful; see the notes after them.", "structure": {"cell": {"a": 7.565, "c": 6.566}, "sites": [["Na", "1a", 0, 0, 0], ["Ce", "2d", "1/3", "2/3", 0.5], ["Br", "6k", 0.3397, 0, 0.2475]], "relaxed_in": "r²SCAN+U (U = 1 eV on Ce)", "starting_structure": "a guess, made by putting other elements into a known structure and scaling its cell"}, "values": {"sites": {"Na": {"Vzz_1e21_V_per_m2": 0.084, "asymmetry": 0.84, "isotope": "23Na", "quadrupole_coupling_size_MHz": 0.21, "highest_NQR_line_MHz": 0.117}, "Ce": {"Vzz_1e21_V_per_m2": null}, "Br": {"Vzz_1e21_V_per_m2": -9.03, "asymmetry": 0.34, "isotope": "79Br", "quadrupole_coupling_size_MHz": 67.4, "highest_NQR_line_MHz": 34.4}}}, "ground_state": {"method": "r²SCAN+U", "program": "dft", "energy_above_hull_meV_per_atom": 45, "magnetic_order": "ferromagnetic", "kind_of_order_is_decided_in_this_method": false}, "notes_on_the_results": {"notes": ["In 10²¹ V/m², Vzz comes out as +6.57 (asymmetry 0.14) at Ce. That isn't given as a value, since the f shell may be partly filled, and this calculation can't be relied on for which of its orbitals are filled.", "By Löwdin's projections, Br's p orbital along the axis of Vzz holds 1.89 electrons, and the two across it 1.80 each on average. These counts move charge from anions to cations, so they compare only between sites with like neighbours, and to about 0.03 electron. In our tests an imbalance of under 0.2 electron followed the gradient poorly.", "The gradients are those of the magnetic state, whose order, uneven filling of the orbitals or slight distortion can give a site a gradient or an asymmetry that the structure's symmetry forbids. Where it makes a site's atoms differ, the largest is given. Vzz runs from −9.03 to −7.63 at Br. An NQR line leaves out the hyperfine field of that order, which would split it.", "Where the asymmetry is near 1, Vzz's sign and axis say little.", "The remaining notes are on the crystal's structure and ground state.", "The crystal's relaxation moved far from the starting structure.", "The magnetic order is undecided, since the lowest states are too close to rank with confidence.", "In its magnetic order, a distortion strains the crystal by up to 1.1% and shifts atoms by up to 0.08 Å, which is averaged out in the structure that is given.", "The electrons with a U may settle in several states, and this is the lowest that a search found in this cell."]}, "run_times": {"this_property": ["r²SCAN+U single point with electric field gradients (9 atoms, 192 k-points, spin-polarised): 87 s on 16 vCPUs (Intel Xeon).", "r²SCAN+U single point (9 atoms, 192 k-points, spin-polarised): 82 s on 16 vCPUs (Intel Xeon).", "Together these used 45 vCPU-minutes."]}}